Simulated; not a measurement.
{"formula": "K2LaPuS4", "space_group": "P2/m", "property": "relaxed structure and formation energy", "method": {"name": "r²SCAN+rVV10", "program": "dft", "known_error": "On compounds of Pa to Cm in our tests, with or without rVV10, it missed over 50 measured formation enthalpies by 0.07 to 0.08 eV per atom and 147 volumes by 2.2% on average."}, "notes": ["A learned potential took the relaxation's first steps, and DFT finished it. No distortion of lower symmetry was looked for, except any that an order of spins or orbitals brings, so the crystal may be unstable against one.", "The values with spin–orbit coupling rest on a further run, with no atom moved and the spins started along c. All the others leave it out. With Pa to Cm we haven't tested the coupling's effect on the formation energy against measurement, and it can differ much between functionals and between programs.", "The hull is built from a list of measured and predicted phases of these elements, in the same method. Most of those were relaxed by a learned potential and then loosely by DFT, which in a few left the potential's cell as it was.", "In our tests the cohesive energies of Th to Cm missed by up to 1 eV per atom.", "The density takes Pu's mass number as 244.", "A label such as K1 counts that element's sites, in the structure's order.", "Our list of phases has no other structure of this formula, so none was compared.", "A partly filled 5f shell has several states in r²SCAN, and a calculation can end in one that is up to 0.1 eV per atom above the lowest, with another gap and another ranking of the magnetic orders.", "The moments on plutonium are the spins alone, without the orbital moment, which opposes the spin and is usually as large or larger. The real moments on plutonium, and their order, may be quite different, or they may vanish. With five 5f electrons plutonium's real moment is about 1 μB at most, and with six it is zero, so a larger spin here doesn't mean a larger real moment.", "Plutonium has no stable isotope, so this crystal is radioactive.", "With spin–orbit coupling a gap in r²SCAN+rVV10 is usually too narrow, so it needn't be nearer the real one than the gap without.", "r²SCAN+rVV10 can choose the wrong magnetic order, or give one to a crystal that really has none."], "caution": "Some of these results are doubtful; see the notes after them.", "values": {"formation_energy_eV_per_atom": -2.085, "energy_above_hull_meV_per_atom": 3, "cohesive_energy_eV_per_atom": 4.85, "band_gap_eV": 0.76, "gap_is_direct": false, "least_direct_gap_eV": 0.81, "density_g_per_cm3": 4.41, "volume_Å3_per_atom": 27.76, "magnetic_order": "ferromagnetic", "kind_of_order_is_decided_in_this_method": false, "net_moment_μB_per_formula_unit": 5.0, "formation_energy_with_spin_orbit_eV_per_atom": -2.076, "band_gap_with_spin_orbit_eV": 0.6, "dimensions_of_bonding": 3, "is_polar": false, "nearest_neighbours_Å": {"Pu–S": 2.82, "La–S": 2.89, "K–S": 3.18}, "neighbours": {"K1": "6 S at 3.24 Å [KS₆ octahedron, angles 81 to 99°]", "K2": "6 S (2 at 3.18 and 4 at 3.19 Å) [KS₆ octahedron, angles 80 to 100°]", "La": "6 S (4 at 2.89 and 2 at 2.90 Å) [LaS₆ octahedron, angles 84 to 96°]", "Pu": "6 S (2 at 2.82 and 4 at 2.84 Å) [PuS₆ octahedron, angles 84 to 96°]", "S1": "1 Pu at 2.82 Å, 2 La at 2.89 Å and 3 K (2 at 3.19 and 1 at 3.24 Å)", "S2": "2 Pu at 2.84 Å, 1 La at 2.90 Å and 3 K (1 at 3.18 and 2 at 3.24 Å)"}, "lowest_mixture_of_other_formulas": [{"formula": "KLaS2", "space_group": "R-3m", "share_of_atoms": 0.5, "formation_energy_eV_per_atom": -2.205, "structure_is_from": "the Materials Project"}, {"formula": "KPuS2", "space_group": "R-3m", "share_of_atoms": 0.5, "formation_energy_eV_per_atom": -1.972, "structure_is_by_analogy": true}], "energy_above_that_mixture_meV_per_atom": 3}, "structure": {"cell": {"a": 7.266, "b": 4.221, "c": 7.64, "beta": 108.6}, "sites": [["K", "1a", 0, 0, 0], ["K", "1e", 0.5, 0.5, 0], ["La", "1f", 0, 0.5, 0.5], ["Pu", "1g", 0.5, 0, 0.5], ["S", "2m", 0.2437, 0, 0.711], ["S", "2n", 0.2713, 0.5, 0.2927]], "relaxed_in": "r²SCAN+rVV10", "before_relaxation": {"source": "a calculated one from the Alexandria database", "space_group": "P2/m", "cell": {"a": 7.312, "b": 4.211, "c": 7.74, "beta": 108.41}, "sites": [["K", "1a", 0, 0, 0], ["K", "1e", 0.5, 0.5, 0], ["La", "1f", 0, 0.5, 0.5], ["Pu", "1g", 0.5, 0, 0.5], ["S", "2m", 0.243, 0, 0.7075], ["S", "2n", 0.2755, 0.5, 0.2991]]}}, "notes_on_the_results": {"notes": ["The lowest orders that were compared lie within 1 meV per magnetic atom of each other, so in this method the crystal would order only below about 10 K, if at all, unless other pairs of spins couple more strongly.", "Through its 6 S, La shares edges with 2 La and 4 Pu. Through its 6 S, Pu shares edges with 4 La and 2 Pu. That count leaves out K.", "The formation energy is relative to bcc K, double hcp La, distorted δ-Pu (not its usual form, antiferromagnetic in r²SCAN+rVV10, unlike the real metal) and orthorhombic S₈.", "The magnetic order is undecided, since the lowest states are too close to rank with confidence.", "The gap depends on the order: in r²SCAN+rVV10 and on the same k-points, another state, with opposed spins and no net moment, has a gap that is 0.25 eV wider.", "The band gap is indirect, from the zone-boundary point k = (0.5, 0.5, −0.5) to the zone-boundary point k = (0, 0.5, 0.5). Both edges of the gap belong to the majority spin. The least direct gap within one spin lies at the zone-boundary point k = (0.5, 0.5, 0). r²SCAN puts the filled 5f levels of plutonium too high and the empty ones too low, so the real gap may be much wider than r²SCAN's. Here k is in the reciprocal axes of the conventional cell."]}, "run_times": {"relaxation_and_ground_state": ["The learned potential PET-OMat, first guess at the structure, which DFT may not use (8 atoms): 9 s on 4 vCPUs (AMD EPYC).", "r²SCAN+rVV10 single point, 5 runs (8 atoms, spin-polarised): from 19 s (100 k-points, light settings) to 61 s (48 k-points) on 4 vCPUs, summing to 2.9 min.", "r²SCAN+rVV10 single point, 11 runs (spin-polarised): from 8 s (16 atoms, 48 k-points, light settings) to 50 s (16 atoms, 105 k-points) on 16 vCPUs, summing to 4.3 min.", "r²SCAN+rVV10 relaxation (8 atoms, 96 k-points, spin-polarised, 6 steps): 96 s on 16 vCPUs (Intel Xeon).", "r²SCAN+rVV10 single point with band energies, 2 runs (8 atoms, 210 k-points, spin-polarised): 30 s (bands at 45 k-points) and 54 s (bands at 181 k-points) on 16 vCPUs (Intel Xeon).", "r²SCAN+rVV10 single point with band energies (8 atoms, 54 k-points, bands at 15 k-points, spin-polarised): 82 s on 4 vCPUs (Intel Xeon).", "r²SCAN+rVV10+SOC single point with band energies, 2 runs (8 atoms, 54 k-points): 45 s (bands at 15 k-points) and 5.3 min (with a search for the band edges over many further k-points) on 16 vCPUs.", "Together these used 3.9 vCPU-hours."]}}